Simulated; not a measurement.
{"formula": "ErAu3", "space_group": "Pmmn", "property": "optical response and colour of a metal", "method": {"name": "r²SCAN", "program": "our DFT code", "known_error": "In our tests on 21 metals, its reflectance near 633 nm missed the measured one by 4 percentage points in the median, but by 19 to 28 in copper, TiN and AuAl₂, and in an earlier test by 38 in VN."}, "notes": ["The spectrum is that of independent particles, without local fields or spin–orbit coupling. The free electrons' damping isn't calculated, but taken as 0.1 eV. The transitions between bands are smeared by 0.1 eV, and their lifetimes, which would smooth peaks and dips, are left out.", "A reflectance is a flat surface's at normal incidence, and the colour is that of its mirror reflection in daylight. They and ε are means over polarisations. The film is free-standing and has that mean ε, and the sunlight is AM1.5G. The sphere is far smaller than the wavelength, and a value for a range is a mean over photon energy.", "r²SCAN puts the filled d bands of Au too high, so any transitions from them begin too low, in a true metal by some tenths of an eV. The 4f electrons of Er are held in the core, so every transition from or to them is missing.", "The lowest plasmon is taken as the first energy at which ε₁ rises through zero with an ε₂ under 2, or under 5 if that zero is sharp. The strongest peak of energy loss can lie far higher. Over 8 eV ε₁ often grazes zero, so the plasmon can be many eV wide, and another zero could have counted. Its energy hasn't been tested against measurement.", "The remaining notes are on the crystal's structure and ground state.", "Er is calculated as trivalent, with its 4f electrons held in the core, so their moment and levels are left out. Its PAW file is pslibrary's, regenerated with an added f projector that was set by agreement with VASP.", "The ground state's values with spin–orbit coupling are our DFT code's without it, plus the changes that VASP finds in r²SCAN, since our DFT code can't add it with our PAW files that hold 4f electrons in the core."], "caution": "The crystal's structure or ground state is in some doubt; see the notes after the results.", "structure": {"origin_choice": 2, "cell": {"a": 4.98, "b": 6.097, "c": 5.09}, "sites": [["Er", "2a", 0.25, 0.25, 0.1557], ["Au", "2b", 0.25, 0.75, 0.1644], ["Au", "4e", 0.25, 0.506, 0.6614]], "relaxed_in": "r²SCAN", "starting_structure": "a calculated one from the Materials Project"}, "values": {"unscreened_plasma_energy_of_free_electrons_eV": 5.06, "least_unscreened_plasma_energy_over_polarisations_eV": 4.55, "polarisation_of_plasmon_and_onset": "along b", "lowest_plasmon_eV": 12.54, "interband_onset_eV": null, "reflectance_percent": {"450 nm": 48, "550 nm": 61, "633 nm": 65, "650 nm": 65}, "permittivity_at_633_nm": {"ε1": -9.6, "ε2": 17}, "interband_ε2": {"0.5 eV": 67, "0.75 eV": 71, "1 eV": 37, "1.25 eV": 24, "1.5 eV": 18, "2 eV": 15, "3 eV": 7.2, "5 eV": 7.1}, "plasmonic_quality_−ε1/ε2_at_633_nm": 0.57, "colour_CIELAB": {"L*": 82, "a*": 0, "b*": 12, "C*": 12}, "sunlight_absorbed_by_an_opaque_piece_percent": 35, "daylight_through_a_10_nm_film_percent": 33, "width_of_hyperbolic_range_eV": 0.0, "absorption_of_a_small_sphere_in_water_um2_per_um3": {"400 to 700 nm": 25, "700 to 1350 nm": 4.8}, "mean_interband_ε2_from_800_to_2500_nm": 42}, "ground_state": {"method": "r²SCAN", "program": "our DFT code", "energy_above_hull_meV_per_atom": 0, "magnetic_order_without_4f_moments": "none"}, "notes_on_the_results": {"notes": ["The free electrons' plasma energy is 5.06 eV (5.1 along a, 5.5 along b and 4.5 along c). The plasmon is given for light polarised along b, where the crystal conducts best. That polarisation's ε₁ first rises through zero at 3.72 eV, but with an ε₂ of 5.3 that is too damped to count as a plasmon. The lowest zero that is sharp, or has little loss, is the plasmon at 12.54 eV.", "For light polarised along b, the ε₂ of the transitions between bands is already over 1 at 0.3 eV, the lowest energy that is looked at, so no onset is given. A clear window, in which it stays under 1 just above the plasmon, is looked for only where the plasmon lies under 5 eV.", "At 633 nm, by axis, ε is −7.2 + 20i along a, −14 + 13i along b and −7.8 + 18i along c. Depending on the polarisation, it reflects 61% along a, 73% along b and 62% along c, a contrast of 11 points by the unrounded values.", "The absorption of a small sphere of it in water has no strong, clear peak between 0.5 and 5 eV, but rises to 54 μm² per μm³ by 5 eV. The sphere's plasmon needs ε₁ near −3.5 and a small ε₂.", "From 4.15 eV to 6.54 eV, ε₁ is negative for one polarisation and positive for another, and that is the widest of several such stretches. But to count as hyperbolic it has to be larger in size than ε₂ in both, and no such range is 0.05 eV wide. Within that stretch it comes nearest at 5.52 eV, where ε is 0.21 + 7.0i along a, 1.2 + 6.7i along b and −1.1 + 6.7i along c.", "The remaining notes are on the crystal's structure and ground state.", "Learned potentials relaxed some other structures of this formula and put them higher, and DFT didn't calculate them, so one may still be lower."]}, "run_times": {"this_property": ["Our DFT code, r²SCAN single point with independent-particle optics (8 atoms, 360 k-points, 56 empty bands): 39 min on 4 vCPUs (AMD EPYC)."]}}